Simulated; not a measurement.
{"molecule": "HfCl(NMe2)3", "what": "How chlorotris(dimethylamido)hafnium ionises, takes up an electron and breaks into ions, in the gas", "formula": "C6H18ClHfN3", "ligands": {"NMe2": "dimethylamido"}, "about": "Each species is calculated as one molecule in vacuum, in its lowest form found. Molecules are chosen to fill series, and some have never been made.", "series": ["The ions of Hf(NMe2)3X, in the gas", "The ions of HfClX3, in the gas", "The ions of HfCl₄₋ₙ(NMe2)ₙ, in the gas", "The ions of HfCl(NMe2)ₙ, in the gas", "Ions by the loss of X from Hf(NMe2)3X, in the gas", "Ions by the loss of Cl from HfClX3, in the gas", "Ions by the loss of Cl from HfCl₄₋ₙ(NMe2)ₙ, in the gas", "Ions by the loss of Cl from HfCl(NMe2)ₙ, in the gas", "Ions by the loss of NMe2 from Hf(NMe2)3X, in the gas", "Ions by the loss of X from HfClX3, in the gas", "Ions by the loss of NMe2 from HfCl₄₋ₙ(NMe2)ₙ, in the gas", "Ions by the loss of NMe2 from HfCl(NMe2)ₙ, in the gas"], "method": {"program": "PySCF 2.15.1, with density fitting. Our own code converges most of its orbitals, by direct minimisation, moves the atoms, and does some of its sums in a faster order.", "structures": "Relaxed in ωB97X-D3(BJ) and def2-TZVP (def2-SVP on C and H past 12 atoms), with core potentials beyond Kr, and with diffuse s and p functions for an anion. Differences of its forces gave the harmonic vibrations. Hirshfeld's charges and spins rest on spherical, spin-restricted Hartree–Fock atoms in their ground configurations, with fractional fillings.", "search": "A neutral's shapes, conformers and spins were searched with the learned potential OrbMol-v2, and then with DFT. Each ion was relaxed in its likely spins, first in def2-SVP, from the neutral's structure, from forms that the potential proposed and, with up to 8 atoms, from stretched and bent ones. NMe2⁺ also started with a hydrogen moved on to the radical's N, O or S. An ion is given in the lowest form that any start reached, even if its bonds changed. Other isomers weren't searched for, and may lie lower.", "energies": "Differences of single points on those structures, with all electrons and scalar relativity (X2C), in x2c-TZVPPall with diffuse s, p and d functions (on H, x2c-TZVPall with a diffuse s). Each electronic state is the lowest found in ωB97X-D3(BJ), and the other methods start from it. Open shells are unrestricted, and so is a singlet where that was found to lower it. The main method is ωB97M-V, whose VV10 term is added after convergence, and B2GP-PLYP is a double hybrid. Each species has the spin that is lowest in ωB97M-V, unless all three other functionals put another lower. PBE0, and r²SCAN more so, tend to spread a hole or an extra electron too widely, which makes such ions too stable. An anion counts only if it holds its electron, in ωB97M-V and at its own structure, since the energy of one that doesn't depends on the basis.", "shared_terms": "Every method's value includes the same spin–orbit shift, from two-component X2C with Boettger's screening, in a split-valence basis, with 30% exact and 70% non-collinear Slater exchange, whose spin part is scaled where a transition metal's spin would otherwise change. In tests that scaling itself lowered a state by up to 0.14 eV (2% of an ionisation energy), and which states had it isn't recorded. The shift can also miss much of a degenerate level's lowering, which matters most in small radicals of heavy metals. Adiabatic values and thresholds are for 0 K, with the same unscaled zero-point energies. Vertical ones have none. An affinity is positive where the anion lies below the neutral.", "neutrals_whose_search_was_refined_in_PBE0-D3(BJ)_in_dft": ["HfCl(NMe2)3", "Hf(NMe2)3", "HfCl(NMe2)2", "NMe2"]}, "checks_against_measurements": ["On 24 measured vertical ionisation energies of transition metals' compounds (d⁰ and d¹⁰ halides and oxides, metallocenes and two carbonyls), ωB97M-V is off by a mean of 0.22 eV (2.3%), which passes the limit of 5% that was set beforehand, as do its trends. It had no case like this one, so this counts as unchecked.", "On 23 measured adiabatic ionisation energies of transition metals' compounds (small oxides, carbonyls, Cp compounds and three monofluorides), ωB97M-V is off by a mean of 0.22 eV (2.9%), which passes the limit of 5% that was set beforehand, as do its trends. It had no case like this one, so this counts as unchecked.", "On 36 measured adiabatic electron affinities of transition metals' compounds (mostly oxides and carbonyls, with only two halides), ωB97M-V is off by a mean of 0.20 eV (9.8%), which passes the limit of 12% that was set beforehand, as do its trends. It had no case like this one, so this counts as unchecked.", "On 14 measured vertical detachment energies (two thirds of them of metal halides' closed-shell anions), ωB97M-V is off by a mean of 0.13 eV (2.7%), but that is too few to judge. It gave no value for 1 more. Its mean signed error is -2.0%, and its largest is 0.22 eV. Its differences between related molecules are 17% off, and 5 of the 5 that are clearly not zero have the right sign. The other methods' mean errors are PBE0-D3(BJ) 11.1% on 14, r²SCAN-D4 15.0% on 14, B2GP-PLYP-D3(BJ) 5.4% on 14, CCSD(T) 1.2% on 14.", "On 16 measured thresholds of dissociative ionisation (of halomethanes, three hydrides and three carbonyls), ωB97M-V is off by a mean of 0.25 eV (2.1%), which passes the limit of 3% that was set beforehand, as do its trends. It had no case like this one, so this counts as unchecked.", "Vertical affinities and the other thresholds have no check of their own."], "check_of_the_search": "120 of these molecules, of up to 25 atoms, were drawn at random and calculated again from other starts, with twice the search. Of 63 main-group ones, 59 kept their ionisation energies and adiabatic affinity within 0.05 eV (about 0.5% of an ionisation energy), and in 1 a value changed by over 0.2 eV or only one search found the ion. Of 57 with a transition metal, 54 kept their ionisation energies and adiabatic affinity within 0.05 eV (about 0.5% of an ionisation energy), and in none a value changed by over 0.2 eV or only one search found the ion.", "check_in_a_second_code": "Psi4 1.11 repeated ωB97M-V's single points for 56 small molecules drawn at random, from its own first guess and with no search for the electronic state. Of 99 adiabatic ionisation energies and affinities, 88 agree within 0.02 eV (about 0.2% of an ionisation energy, or 1% of an affinity), and 9 differ by over 0.1 eV. In 8 of those Psi4's total energies are the higher, as they would be if it stopped in a higher state. The median difference is 0.3 meV. ", "ionisation": {"vertical_ionisation_energy": {"eV": {"ωB97M-V": 8.18, "PBE0-D3(BJ)": 7.82, "r²SCAN-D4": 7.49, "B2GP-PLYP-D3(BJ)": 8.16}, "agreement": "They agree on its sign, and span 0.69 eV (8% of ωB97M-V's).", "of_which_eV": {"spin–orbit": -0.01}}, "adiabatic_ionisation_energy": {"eV": {"ωB97M-V": 7.47, "PBE0-D3(BJ)": 7.25, "r²SCAN-D4": 7.12, "B2GP-PLYP-D3(BJ)": 7.43}, "agreement": "They agree on its sign, and span 0.35 eV (5% of ωB97M-V's).", "of_which_eV": {"zero-point": -0.02, "spin–orbit": 0.01}}, "the_ion's_relaxation_from_the_neutral's_structure_in_ωB97M-V_eV": -0.71, "the_orbital_that_is_emptied_in_ωB97M-V": {"percent_on": {"N 2p": 67, "H 1s": 17, "Hf 5d": 8}, "rms_radius_Å": 1.6, "without_that_electron_it_is_a": "doublet"}}, "attachment": {"adiabatic_electron_affinity": {"eV": {"ωB97M-V": -0.43, "PBE0-D3(BJ)": -0.4, "r²SCAN-D4": -0.34, "B2GP-PLYP-D3(BJ)": -0.5}, "agreement": "They agree on its sign, and span 0.16 eV (37% of ωB97M-V's).", "of_which_eV": {"zero-point": 0.09, "spin–orbit": -0.03}}, "anion's_vertical_detachment_energy": {"eV": {"ωB97M-V": 0.92, "PBE0-D3(BJ)": 0.96, "r²SCAN-D4": 1.01, "B2GP-PLYP-D3(BJ)": 0.84}, "agreement": "They agree on its sign, and span 0.17 eV (18% of ωB97M-V's).", "of_which_eV": {"spin–orbit": 0.0}}, "the_extra_electron's_orbital_in_the_relaxed_anion_in_ωB97M-V": {"percent_on": {"Hf 5d": 61, "Hf 6s": 23, "beyond the free atoms' filled and partly filled shells": 5}, "rms_radius_Å": 2.0, "without_that_electron_it_is_a": "singlet"}, "notes": ["At the neutral's structure, HfCl(NMe2)3⁻ isn't bound in these calculations, so no vertical affinity is given.", "In ωB97M-V the anion lies above the neutral and a free electron, so it's at best metastable.", "With its dipole of 2.9 D in ωB97M-V, the neutral may hold an electron very weakly at its own structure, farther out than these bases reach."]}, "breaking": {"a_threshold_is": "The least energy that an electron has to bring, for two parts at rest in their lowest forms. An ion can appear later than that, since no barrier or rate of breaking is calculated, and attachment happens only at the molecule's resonances, which aren't calculated either. A negative threshold means that the step gives out energy. To break a bond into neutrals or an ion pair, an electron usually has to excite the molecule first, which can take several eV more than the energy given. Only the breaks that are listed were calculated, and another, such as one within a ligand or the loss of H2 or HX, may need less.", "breaks": [{"parts": [{"species": "Hf(NMe2)3", "name": "tris(dimethylamido)hafnium", "spins": {"Hf(NMe2)3": "doublet", "Hf(NMe2)3⁺": "singlet", "Hf(NMe2)3⁻": "singlet"}, "in_ωB97M-V_eV": {"adiabatic ionisation energy": 5.23, "adiabatic electron affinity": 0.11}}, {"species": "Cl", "name": "chlorine atom", "spins": {"Cl": "doublet", "Cl⁺": "triplet", "Cl⁻": "singlet"}, "in_ωB97M-V_eV": {"adiabatic ionisation energy": 12.99, "adiabatic electron affinity": 3.59}}], "thresholds": [{"bond dissociation energy at 0 K": "HfCl(NMe2)3 → Hf(NMe2)3 + Cl", "eV": {"ωB97M-V": 5.74, "PBE0-D3(BJ)": 5.6, "r²SCAN-D4": 5.64, "B2GP-PLYP-D3(BJ)": 5.72}, "agreement": "They agree on its sign, and span 0.14 eV (2% of ωB97M-V's).", "of_which_eV": {"zero-point": -0.04, "spin–orbit": -0.02}}, {"dissociative ionisation": "e⁻ + HfCl(NMe2)3 → Hf(NMe2)3⁺ + Cl + 2 e⁻", "eV": {"ωB97M-V": 10.97, "PBE0-D3(BJ)": 10.84, "r²SCAN-D4": 10.89, "B2GP-PLYP-D3(BJ)": 10.89}, "agreement": "They agree on its sign, and span 0.13 eV (1% of ωB97M-V's).", "of_which_eV": {"zero-point": 0.03, "spin–orbit": -0.05}, "dissociation_energy_of_HfCl(NMe2)3⁺_into_these_in_ωB97M-V_eV": 3.49}, {"dissociative ionisation": "e⁻ + HfCl(NMe2)3 → Hf(NMe2)3 + Cl⁺ + 2 e⁻", "eV": {"ωB97M-V": 18.72, "PBE0-D3(BJ)": 18.57, "r²SCAN-D4": 18.67, "B2GP-PLYP-D3(BJ)": 18.61}, "agreement": "They agree on its sign, and span 0.15 eV (1% of ωB97M-V's).", "of_which_eV": {"zero-point": -0.04, "spin–orbit": 0.01}, "dissociation_energy_of_HfCl(NMe2)3⁺_into_these_in_ωB97M-V_eV": 11.25}, {"dissociative attachment": "e⁻ + HfCl(NMe2)3 → Hf(NMe2)3⁻ + Cl", "eV": {"ωB97M-V": 5.62, "PBE0-D3(BJ)": 5.5, "r²SCAN-D4": 5.56, "B2GP-PLYP-D3(BJ)": 5.51}, "agreement": "They agree on its sign, and span 0.12 eV (2% of ωB97M-V's).", "of_which_eV": {"zero-point": -0.14, "spin–orbit": 0.0}, "dissociation_energy_of_HfCl(NMe2)3⁻_into_these_in_ωB97M-V_eV": 5.19}, {"dissociative attachment": "e⁻ + HfCl(NMe2)3 → Hf(NMe2)3 + Cl⁻", "eV": {"ωB97M-V": 2.15, "PBE0-D3(BJ)": 2.08, "r²SCAN-D4": 2.07, "B2GP-PLYP-D3(BJ)": 2.21}, "agreement": "They agree on its sign, and span 0.14 eV (7% of ωB97M-V's).", "of_which_eV": {"zero-point": -0.04, "spin–orbit": 0.02}, "dissociation_energy_of_HfCl(NMe2)3⁻_into_these_in_ωB97M-V_eV": 1.72}, {"ion pair": "e⁻ + HfCl(NMe2)3 → Hf(NMe2)3⁺ + Cl⁻ + e⁻", "eV": {"ωB97M-V": 7.38, "PBE0-D3(BJ)": 7.32, "r²SCAN-D4": 7.32, "B2GP-PLYP-D3(BJ)": 7.38}, "agreement": "They agree on its sign, and span 0.06 eV (1% of ωB97M-V's).", "of_which_eV": {"zero-point": 0.03, "spin–orbit": -0.01}}]}, {"parts": [{"species": "HfCl(NMe2)2", "name": "chlorobis(dimethylamido)hafnium", "spins": {"HfCl(NMe2)2": "doublet", "HfCl(NMe2)2⁺": "singlet", "HfCl(NMe2)2⁻": "singlet"}, "in_ωB97M-V_eV": {"adiabatic ionisation energy": 5.97, "adiabatic electron affinity": 0.46}}, {"species": "NMe2", "name": "dimethylaminyl radical", "spins": {"NMe2": "doublet", "NMe2⁺": "singlet", "NMe2⁻": "singlet"}, "in_ωB97M-V_eV": {"adiabatic ionisation energy, to NMe2⁺ (rearranged)": 5.76, "adiabatic electron affinity": 0.47}, "notes": ["NMe2⁺ has 1 stretched or broken C–H bond (1.97 Å) and 1 new N–H contact at a bonding distance (1.02 Å).", "In the search's def2-SVP, the lowest form with the neutral's bonds is a triplet 3.2 eV higher, which may not be a minimum."]}], "thresholds": [{"bond dissociation energy at 0 K": "HfCl(NMe2)3 → HfCl(NMe2)2 + NMe2", "eV": {"ωB97M-V": 4.23, "PBE0-D3(BJ)": 4.04, "r²SCAN-D4": 3.96, "B2GP-PLYP-D3(BJ)": 4.3}, "agreement": "They agree on its sign, and span 0.34 eV (8% of ωB97M-V's).", "of_which_eV": {"zero-point": -0.12, "spin–orbit": 0.05}}, {"dissociative ionisation": "e⁻ + HfCl(NMe2)3 → HfCl(NMe2)2⁺ + NMe2 + 2 e⁻", "eV": {"ωB97M-V": 10.19, "PBE0-D3(BJ)": 10.01, "r²SCAN-D4": 9.95, "B2GP-PLYP-D3(BJ)": 10.21}, "agreement": "They agree on its sign, and span 0.26 eV (3% of ωB97M-V's).", "of_which_eV": {"zero-point": -0.07, "spin–orbit": 0.03}, "dissociation_energy_of_HfCl(NMe2)3⁺_into_these_in_ωB97M-V_eV": 2.72}, {"dissociative ionisation": "e⁻ + HfCl(NMe2)3 → HfCl(NMe2)2 + NMe2⁺ (rearranged) + 2 e⁻", "eV": {"ωB97M-V": 9.98, "PBE0-D3(BJ)": 9.93, "r²SCAN-D4": 9.95, "B2GP-PLYP-D3(BJ)": 10.03}, "agreement": "They agree on its sign, and span 0.10 eV (1% of ωB97M-V's).", "of_which_eV": {"zero-point": 0.03, "spin–orbit": 0.05}, "dissociation_energy_of_HfCl(NMe2)3⁺_into_these_in_ωB97M-V_eV": 2.51}, {"dissociative attachment": "e⁻ + HfCl(NMe2)3 → HfCl(NMe2)2⁻ + NMe2", "eV": {"ωB97M-V": 3.76, "PBE0-D3(BJ)": 3.69, "r²SCAN-D4": 3.65, "B2GP-PLYP-D3(BJ)": 3.82}, "agreement": "They agree on its sign, and span 0.17 eV (5% of ωB97M-V's).", "of_which_eV": {"zero-point": -0.18, "spin–orbit": 0.06}, "dissociation_energy_of_HfCl(NMe2)3⁻_into_these_in_ωB97M-V_eV": 3.34}, {"dissociative attachment": "e⁻ + HfCl(NMe2)3 → HfCl(NMe2)2 + NMe2⁻", "eV": {"ωB97M-V": 3.76, "PBE0-D3(BJ)": 3.64, "r²SCAN-D4": 3.56, "B2GP-PLYP-D3(BJ)": 3.83}, "agreement": "They agree on its sign, and span 0.27 eV (7% of ωB97M-V's).", "of_which_eV": {"zero-point": -0.2, "spin–orbit": 0.05}, "dissociation_energy_of_HfCl(NMe2)3⁻_into_these_in_ωB97M-V_eV": 3.33}, {"ion pair": "e⁻ + HfCl(NMe2)3 → HfCl(NMe2)2⁻ + NMe2⁺ (rearranged) + e⁻", "eV": {"ωB97M-V": 9.52, "PBE0-D3(BJ)": 9.57, "r²SCAN-D4": 9.65, "B2GP-PLYP-D3(BJ)": 9.55}, "agreement": "They agree on its sign, and span 0.13 eV (1% of ωB97M-V's).", "of_which_eV": {"zero-point": -0.03, "spin–orbit": 0.06}}]}], "notes": ["In ωB97M-V the lowest dissociative ionisation here is e⁻ + HfCl(NMe2)3 → HfCl(NMe2)2 + NMe2⁺ (rearranged) + 2 e⁻, at 9.98 eV. It's the lowest in the other methods too.", "Of the thresholds given, the lowest whose ion keeps its own bonds is e⁻ + HfCl(NMe2)3 → HfCl(NMe2)2⁺ + NMe2 + 2 e⁻, at 10.19 eV.", "In ωB97M-V the lowest dissociative attachment here is e⁻ + HfCl(NMe2)3 → Hf(NMe2)3 + Cl⁻, at 2.15 eV. It's the lowest in the other methods too."]}, "structures": [{"species": "HfCl(NMe2)3", "spin": "singlet", "in_ωB97X-D3(BJ)": {"parts": [{"part": "Hf", "count": 1, "Hirshfeld_charge_e": 0.65}, {"part": "Cl", "count": 1, "distances_Å": {"Hf–Cl": 2.407}, "Hirshfeld_charge_e": -0.28}, {"part": "NMe2", "count": 3, "distances_Å": {"Hf–N": 2.02}, "Hirshfeld_charge_e": -0.12}], "angles_degrees": {"Cl–Hf–N": [111], "N–Hf–N": [108]}, "zero_point_energy_eV": 6.723, "atoms_Å": "Hf 0.000 0.000 0.000; Cl -1.357 1.068 -1.677; C -1.965 -2.046 0.593; N -0.557 -1.925 0.252; C 0.123 -3.194 0.125; H -2.533 -2.609 -0.172; H -2.435 -1.046 0.666; H -2.115 -2.546 1.569; H 0.097 -3.768 1.072; H -0.335 -3.829 -0.658; H 1.179 -3.034 -0.141; C 0.155 2.357 1.676; N -0.182 0.947 1.775; C -0.611 0.541 3.094; H -0.706 3.009 1.918; H 0.994 2.633 2.344; H 0.467 2.612 0.644; H -0.856 -0.532 3.100; H -1.509 1.100 3.423; H 0.179 0.710 3.851; C 3.149 0.564 0.066; N 1.948 0.027 -0.532; C 2.166 -0.594 -1.828; H 3.906 -0.225 0.241; H 3.618 1.336 -0.576; H 2.915 1.026 1.038; H 2.570 0.120 -2.571; H 2.860 -1.455 -1.766; H 1.213 -0.977 -2.242"}}, {"species": "HfCl(NMe2)3⁺", "spin": "doublet", "⟨S²⟩_in_ωB97M-V": 0.76, "starts_relaxed": {"by the learned potential": 32, "by DFT": 3}, "in_ωB97X-D3(BJ)": {"parts": [{"part": "Hf", "count": 1, "Hirshfeld_charge_e": 0.74, "Hirshfeld_spin": -0.01}, {"part": "Cl", "count": 1, "distances_Å": {"Hf–Cl": 2.349}, "Hirshfeld_charge_e": -0.18, "Hirshfeld_spin": 0.0}, {"part": "NMe2", "count": 1, "distances_Å": {"Hf–N": 1.985}, "Hirshfeld_charge_e": 0.03, "Hirshfeld_spin": 0.09}, {"part": "NMe2", "count": 1, "distances_Å": {"Hf–N": 1.988}, "Hirshfeld_charge_e": 0.0, "Hirshfeld_spin": 0.01}, {"part": "NMe2", "count": 1, "distances_Å": {"Hf–N": 2.223}, "Hirshfeld_charge_e": 0.41, "Hirshfeld_spin": 0.91}], "angles_degrees": {"Cl–Hf–N": [106, 114, 118], "N–Hf–N": [99, 104, 114]}, "zero_point_energy_eV": 6.703, "atoms_Å": "Hf 0.000 0.000 0.000; Cl 2.131 0.766 -0.624; C 0.406 -2.798 -1.359; N -0.405 -1.844 -0.614; C -1.756 -2.310 -0.317; H -0.062 -3.038 -2.329; H 1.405 -2.381 -1.554; H 0.525 -3.738 -0.793; H -2.310 -1.553 0.269; H -1.733 -3.237 0.282; H -2.332 -2.505 -1.238; C -1.058 2.608 0.180; N -1.522 1.265 -0.180; C -2.903 1.240 -0.637; H -1.645 3.026 1.016; H 0.003 2.587 0.505; H -1.111 3.304 -0.674; H -3.194 0.222 -0.934; H -3.039 1.900 -1.510; H -3.590 1.582 0.157; C -1.013 -0.301 3.091; N 0.104 -0.390 2.186; C 1.348 -0.825 2.775; H -1.901 0.090 2.578; H -1.230 -1.300 3.511; H -0.756 0.356 3.943; H 2.129 -0.941 2.010; H 1.683 -0.077 3.517; H 1.201 -1.778 3.313"}}, {"species": "HfCl(NMe2)3⁻", "spin": "doublet", "⟨S²⟩_in_ωB97M-V": 0.75, "starts_relaxed": {"by the learned potential": 32, "by DFT": 3}, "in_ωB97X-D3(BJ)": {"parts": [{"part": "Hf", "count": 1, "Hirshfeld_charge_e": 0.45, "Hirshfeld_spin": 0.77}, {"part": "Cl", "count": 1, "distances_Å": {"Hf–Cl": 2.531}, "Hirshfeld_charge_e": -0.4, "Hirshfeld_spin": 0.04}, {"part": "NMe2", "count": 1, "distances_Å": {"Hf–N": 2.076}, "Hirshfeld_charge_e": -0.32, "Hirshfeld_spin": 0.08}, {"part": "NMe2", "count": 1, "distances_Å": {"Hf–N": 2.112}, "Hirshfeld_charge_e": -0.37, "Hirshfeld_spin": 0.06}, {"part": "NMe2", "count": 1, "distances_Å": {"Hf–N": 2.102}, "Hirshfeld_charge_e": -0.37, "Hirshfeld_spin": 0.05}], "angles_degrees": {"Cl–Hf–N": [94, 95, 159], "N–Hf–N": [94, 133]}, "zero_point_energy_eV": 6.634, "atoms_Å": "Hf 0.000 0.000 0.000; Cl 0.652 0.623 2.365; C 1.364 2.507 -1.619; N 1.374 1.280 -0.885; C 2.695 0.772 -0.615; H 0.325 2.842 -1.781; H 1.842 2.411 -2.622; H 1.900 3.328 -1.090; H 3.307 1.463 0.005; H 2.631 -0.179 -0.041; H 3.271 0.542 -1.540; C -1.150 -2.298 -1.772; N -0.223 -1.191 -1.729; C 0.575 -1.149 -2.928; H -1.845 -2.225 -2.640; H -1.765 -2.323 -0.858; H -0.637 -3.282 -1.857; H -0.053 -1.066 -3.845; H 1.197 -2.065 -3.061; H 1.251 -0.281 -2.907; C -3.006 0.409 -0.722; N -2.068 0.152 0.343; C -2.735 0.088 1.622; H -3.790 -0.380 -0.792; H -2.486 0.441 -1.694; H -3.543 1.376 -0.592; H -3.508 -0.714 1.649; H -3.259 1.040 1.871; H -2.014 -0.108 2.429"}}], "run_times": ["ωB97X-D3(BJ) relaxations of a neutral species, with its vibrations, and its single points in four functionals and with spin–orbit coupling, and its ions at that structure, its Hartree–Fock orbitals and its dipole in small fields, in PySCF, 2 runs (28 to 29 atoms): 2,391 to 3,734 s each on 16 vCPUs (AMD EPYC).", "search over the ions' shapes, conformers and spins, with the learned potential OrbMol-v2, 4 runs (9 to 29 atoms): 78 to 483 s each on 4 vCPUs (AMD EPYC).", "ωB97X-D3(BJ) relaxations of a cation, with its vibrations, and its single points in four functionals and with spin–orbit coupling, in PySCF, 2 runs (28 to 29 atoms): 1,725 to 3,142 s each on 16 vCPUs (AMD EPYC).", "ωB97X-D3(BJ) relaxations of an anion, with its vibrations, and its single points in four functionals and with spin–orbit coupling, in PySCF, 2 runs (28 to 29 atoms): 2,866 to 4,840 s each on 16 vCPUs (AMD EPYC).", "ωB97X-D3(BJ) relaxations of a neutral species, with its vibrations, and its single points in four functionals and with spin–orbit coupling, and its ions at that structure, its Hartree–Fock orbitals and its dipole in small fields, in PySCF, 2 runs (1 to 9 atoms): 20 to 333 s each on 4 vCPUs (AMD EPYC).", "ωB97X-D3(BJ) relaxations of a cation, with its vibrations, and its single points in four functionals and with spin–orbit coupling, in PySCF, 2 runs (1 to 9 atoms): 14 to 185 s each on 4 vCPUs (AMD EPYC, Intel Xeon).", "ωB97X-D3(BJ) relaxations of an anion, with its vibrations, and its single points in four functionals and with spin–orbit coupling, in PySCF, 2 runs (1 to 9 atoms): 13 to 236 s each on 4 vCPUs (AMD EPYC).", "ωB97X-D3(BJ) relaxations of a neutral species, with its vibrations, and its single points in four functionals and with spin–orbit coupling, and its ions at that structure, its Hartree–Fock orbitals and its dipole in small fields, in PySCF (20 atoms): 1,704 s on 8 vCPUs (AMD EPYC).", "ωB97X-D3(BJ) relaxations of a cation, with its vibrations, and its single points in four functionals and with spin–orbit coupling, in PySCF (20 atoms): 1,614 s on 8 vCPUs (AMD EPYC).", "ωB97X-D3(BJ) relaxations of an anion, with its vibrations, and its single points in four functionals and with spin–orbit coupling, in PySCF (20 atoms): 1,801 s on 8 vCPUs (AMD EPYC)."]}